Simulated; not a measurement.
{"formula": "Rb2RuBr4F2", "space_group": "C2/m", "property": "Bader charges", "method": {"name": "r²SCAN+rVV10, with Bader's analysis of the density", "program": "our DFT code", "known_error": "In our tests on over 100 crystals, our DFT code's and VASP's mean charges of an element differed by 0.01 e in the median, and by about 0.3 e at most, in perchlorates, where our DFT code's match a calculation with all the electrons."}, "notes": ["A Bader charge is not an oxidation state: in a salt it's usually smaller, and in an alloy it also counts how the atoms share the space.", "Our own script averages the atoms' charges, and gives any maximum of the density on a bond between two like atoms of a non-metal or metalloid to those atoms.", "The remaining notes are on the crystal's structure and ground state.", "Without a U, the gap in r²SCAN+rVV10 of a compound with moments on an open d shell can be several times too narrow.", "r²SCAN+rVV10 can choose the wrong magnetic order, or give one to a crystal that really has none."], "caution": "The crystal's structure or ground state is in some doubt; see the notes after the results.", "values": {"mean_charges_e": {"Rb": 0.86, "Ru": 1.52, "Br": -0.49, "F": -0.64}, "mean_basin_volumes_Å3": {"Rb": 27.2, "Ru": 12.8, "Br": 36.2, "F": 17.4}}, "structure": {"cell": {"a": 11.826, "b": 7.335, "c": 7.286, "beta": 128.03}, "sites": [["Rb", "4i", 0.2506, 0, 0.6971], ["Ru", "2a", 0, 0, 0], ["Br", "8j", 0.034, 0.2411, 0.794], ["F", "4i", 0.1991, 0, 0.2515]], "relaxed_in": "r²SCAN+rVV10", "starting_structure": "a calculated one from the Alexandria database"}, "ground_state": {"method": "r²SCAN+rVV10", "program": "our DFT code", "energy_above_hull_meV_per_atom": 20, "magnetic_order": "antiferromagnetic"}, "notes_on_the_results": {"notes": ["The remaining notes are on the crystal's structure and ground state.", "The ground state leaves out spin–orbit coupling, which is strong on Ru, and can change or remove the moments, and with them the order and any gap."]}, "run_times": {"this_property": ["Our DFT code, r²SCAN+rVV10 single point with Bader charges (18 atoms, 72 k-points, spin-polarised): 45 s on 16 vCPUs (Intel Xeon)."]}}